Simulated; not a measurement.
{"material": "Pmc2₁ ScAlN₂(010) on Fm-3m NiSi₂(111)", "what": "A dielectric film's permittivity, and the inverse capacitance of its ideal interface, calculated in r²SCAN+rVV10", "check_against_measurements": "The interface capacitance from this method failed its check against measurements, so it is only an ideal, abrupt interface's and shouldn't be taken for a real device's. On six measured capacitors it did worse than guessing, being about 60 m²/F too low for two of amorphous Al₂O₃, for which sapphire stood in, and from 7 too low to 9 too high for the others. The permittivities were far better than guessing, but also missed the bars that were set beforehand: the static one through a few crystals with soft modes, and the electronic one narrowly.", "cell": {"method": "Both lattices are from r²SCAN+rVV10 in VASP, and the electrode is strained to fit the film. This is the pair's smallest fit, whose faces needn't be those that would grow. The learned potential PET-MAD, with D3's dispersion, relaxed 32 placings and chose the endings and how the two lie. r²SCAN+rVV10 in our DFT code then relaxed the stack to 0.01 eV/Å, within any symmetry that it nearly had, and with the electrode's last 3 Å held where that potential left it. The DFT runs have no spin. It wasn't searched for unstable modes, and nothing tests whether the two would react.", "film": {"bulk_lattice_lengths_A": [3.322, 5.916, 4.934], "atoms": 128, "thickness_between_outer_atoms_A": 21.6, "plane_at_the_interface_before_relaxing": "4 N and 4 Sc"}, "electrode": {"bulk_lattice_lengths_A": [5.375, 5.375, 5.375], "atoms": 60, "thickness_between_outer_atoms_A": 11.0, "plane_at_the_interface_before_relaxing": "5 Si", "strain_in_the_plane": "+3.9% and +0.9%"}, "shortest_distance_across": "1.80 Å, from the electrode's Si to the film's N"}, "warnings": ["The film is one ordered cell that stands in for an alloy, and its face is named on that cell's axes."], "with_frozen_ions": {"method": "r²SCAN+rVV10, with electrons and then holes drawn in by a charged sheet over the film. The ions are frozen.", "program": "our DFT code", "no_value": "The gate changed the filling of the film's own levels by more than our limit, which is 2% of the added carriers, with both electrons and holes. That says nothing of a real stack's leakage, since this functional's gaps are too narrow and the levels may belong to the film's cut faces."}, "bulk_crystal": {"method": "The dielectric response of the film's bulk crystal in r²SCAN+rVV10, along the film's normal, at 0 K and in a fixed cell", "program": "our DFT code", "known_error": "Against measurements, the electronic value was 5% too high on average (41 crystals). The static one was a median of 5% off (43), but up to 60% too high where a mode is soft, and over three times too high in rutile.", "pressure_at_this_lattice_GPa": -0.7, "static_permittivity": 9.84, "electronic_permittivity": 5.24}, "structure": {"about": "As relaxed above. The first 128 atoms are the film's.", "cell_in_the_plane_A": [[-6.643, 0.0], [-3.322, -9.868]], "symbols": "Sc N Al N N Al N Sc Sc N Al N N Al N Sc Sc N Al N N Al N Sc Sc N Al N N Al N Sc Sc N Al N N Al N Sc Sc N Al N N Al N Sc Sc N Al N N Al N Sc Sc N Al N N Al N Sc Sc N Al N N Al N Sc Sc N Al N N Al N Sc Sc N Al N N Al N Sc Sc N Al N N Al N Sc Sc N Al N N Al N Sc Sc N Al N N Al N Sc Sc N Al N N Al N Sc Sc N Al N N Al N Sc Si Ni Si Si Ni Si Si Ni Si Si Ni Si Si Ni Si Si Ni Si Si Ni Si Si Ni Si Si Ni Si Si Ni Si Si Ni Si Si Ni Si Si Ni Si Si Ni Si Si Ni Si Si Ni Si Si Ni Si Si Ni Si Si Ni Si Si Ni Si", "positions_A": "-6.49 -5.01 40.16; -6.49 -2.12 40.11; -4.83 -2.56 39.28; -4.83 -4.48 39.14; -4.83 -2.02 37.47; -4.83 -0.15 37.35; -6.49 -4.67 36.44; -6.49 -2.51 36.39; -6.49 -4.98 34.32; -6.49 -2.20 34.27; -4.83 -2.61 33.35; -4.83 -4.49 33.24; -4.83 -2.02 31.57; -4.83 -0.14 31.46; -6.49 -4.67 30.54; -6.49 -2.51 30.49; -6.49 -4.98 28.43; -6.49 -2.20 28.38; -4.83 -2.61 27.45; -4.83 -4.49 27.34; -4.83 -2.02 25.67; -4.83 -0.15 25.56; -6.49 -4.67 24.62; -6.49 -2.50 24.58; -6.49 -4.97 22.50; -6.49 -2.20 22.45; -4.80 -2.59 21.54; -4.78 -4.47 21.47; -4.81 -2.04 19.74; -4.81 -0.16 19.60; -6.52 -4.74 19.00; -6.53 -2.72 18.80; -3.17 -5.01 40.16; -3.17 -2.12 40.11; -1.51 -2.56 39.28; -1.51 -4.48 39.14; -1.51 -2.02 37.47; -1.51 -0.15 37.35; -3.17 -4.67 36.44; -3.17 -2.51 36.39; -3.17 -4.98 34.32; -3.17 -2.20 34.27; -1.51 -2.61 33.35; -1.51 -4.49 33.24; -1.51 -2.02 31.57; -1.51 -0.14 31.46; -3.17 -4.67 30.53; -3.17 -2.51 30.49; -3.17 -4.98 28.42; -3.17 -2.20 28.37; -1.51 -2.61 27.45; -1.50 -4.49 27.34; -1.51 -2.02 25.67; -1.51 -0.15 25.56; -3.17 -4.66 24.66; -3.17 -2.50 24.59; -3.17 -5.02 22.58; -3.17 -2.15 22.49; -1.54 -2.58 21.55; -1.56 -4.46 21.50; -1.58 -2.01 19.76; -1.45 -0.13 19.60; -3.13 -4.73 18.66; -3.19 -2.52 18.57; -3.17 -0.08 40.16; -6.49 -7.05 40.11; -4.83 -7.49 39.28; -4.83 -9.42 39.14; -4.83 -6.95 37.47; -4.83 -5.08 37.35; -6.49 -9.61 36.44; -6.49 -7.45 36.39; -6.49 -9.92 34.32; -6.49 -7.14 34.27; -4.83 -7.54 33.35; -4.83 -9.42 33.24; -4.83 -6.95 31.58; -4.83 -5.07 31.46; -6.49 -9.61 30.53; -6.49 -7.45 30.49; -6.49 -9.92 28.42; -6.49 -7.14 28.38; -4.83 -7.54 27.45; -4.83 -9.42 27.33; -4.84 -6.95 25.68; -4.83 -5.07 25.57; -6.49 -9.60 24.63; -6.49 -7.44 24.59; -6.48 -9.89 22.50; -6.49 -7.15 22.46; -4.81 -7.56 21.56; -4.80 -9.43 21.38; -4.80 -6.95 19.81; -4.85 -5.07 19.70; -6.44 -9.60 18.67; -6.53 -7.31 18.79; -6.49 -0.08 40.16; -3.17 -7.05 40.11; -8.16 -7.49 39.28; -8.16 -9.42 39.14; -8.16 -6.95 37.47; -8.16 -5.08 37.35; -3.17 -9.61 36.44; -3.17 -7.45 36.39; -3.17 -9.92 34.32; -3.17 -7.14 34.27; -8.15 -7.54 33.35; -8.15 -9.42 33.24; -8.15 -6.95 31.58; -8.15 -5.07 31.46; -3.17 -9.61 30.53; -3.17 -7.45 30.49; -3.17 -9.91 28.42; -3.17 -7.14 28.37; -8.15 -7.54 27.45; -8.15 -9.42 27.33; -8.15 -6.95 25.68; -8.15 -5.07 25.56; -3.17 -9.63 24.63; -3.17 -7.48 24.62; -6.48 -0.05 22.50; -3.17 -7.18 22.52; -8.18 -7.57 21.57; -8.14 -9.44 21.38; -8.26 -6.95 19.84; -8.15 -5.08 19.76; -3.09 -9.48 18.63; -3.19 -7.18 18.60; -0.58 -0.89 6.00; -5.00 -0.89 6.73; -6.09 -2.87 7.41; -4.98 -0.90 9.00; -6.07 -2.87 9.76; -0.51 -0.89 10.52; -6.05 -2.87 12.09; -0.49 -0.91 12.84; -4.88 -0.89 13.58; -0.53 -0.90 15.20; -4.84 -0.90 15.84; -5.93 -2.89 16.30; -3.91 -2.86 6.00; -1.68 -2.87 6.73; -2.77 -4.84 7.41; -1.65 -2.86 9.00; -2.74 -4.84 9.73; -3.82 -2.86 10.48; -2.72 -4.83 12.04; -3.79 -2.85 12.77; -1.60 -2.86 13.65; -3.75 -2.85 15.13; -1.60 -2.88 15.98; -2.77 -4.82 16.84; -3.91 -6.81 6.00; -8.32 -6.82 6.73; -9.41 -8.79 7.41; -8.30 -6.82 9.00; -9.38 -8.80 9.75; -3.82 -6.81 10.48; -9.36 -8.79 12.07; -3.79 -6.81 12.77; -8.25 -6.80 13.68; -3.77 -6.80 15.13; -8.29 -6.84 16.04; -9.46 -9.20 16.87; -7.23 -4.84 6.00; -5.00 -4.84 6.73; -6.09 -6.82 7.41; -4.98 -4.84 9.00; -6.07 -6.81 9.76; -7.16 -4.84 10.54; -6.05 -6.80 12.09; -7.16 -4.84 12.87; -4.88 -4.83 13.46; -7.19 -4.85 15.24; -4.86 -4.82 15.66; -5.92 -6.71 16.36; -7.23 -8.79 6.00; -5.00 -8.79 6.73; -2.77 -0.89 7.41; -4.98 -8.78 9.00; -2.74 -0.88 9.76; -7.16 -8.78 10.52; -2.72 -0.87 12.08; -7.14 -8.75 12.84; -4.89 -8.77 13.55; -7.16 -8.73 15.18; -4.86 -8.73 15.80; -2.88 -0.30 16.97"}, "run_times": ["structure search with the learned potential PET-MAD and D3 (188 atoms): 421 s on 16 vCPUs (AMD EPYC).", "r²SCAN+rVV10 relaxation of the stack in our DFT code (188 atoms): 465 s on 32 vCPUs (AMD EPYC).", "r²SCAN+rVV10 gating of the stack with frozen ions in our DFT code, 2 runs (188 atoms): 607 to 687 s each on 32 vCPUs (AMD EPYC).", "r²SCAN+rVV10 dielectric response of the bulk crystal in our DFT code (8 atoms): 21 s on 16 vCPUs (AMD EPYC)."]}